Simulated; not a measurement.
{"formula": "Fe3Pt", "space_group": "I4/mmm", "property": "optical response and colour of a metal", "method": {"name": "r²SCAN", "program": "dft", "known_error": "In our tests on 21 metals, its reflectance near 633 nm missed the measured one by 4 percentage points in the median, but by 19 to 28 in copper, TiN and AuAl₂, and in an earlier test by 38 in VN."}, "notes": ["The spectrum is that of independent particles, without local fields or spin–orbit coupling. The free electrons' damping isn't calculated, but taken as 0.1 eV. The transitions between bands are smeared by 0.1 eV, and their lifetimes, which would smooth peaks and dips, are left out.", "A reflectance is a flat surface's at normal incidence, and the colour is that of its mirror reflection in daylight. They and ε are means over polarisations. The film is free-standing and has that mean ε, and the sunlight is AM1.5G. The sphere is far smaller than the wavelength, and a value for a range is a mean over photon energy. The dip is the lowest clear local minimum from 390 to 750 nm, and its place is only rough.", "These are the figures of the magnetic order that is given, and can change much with that order. The plasma energy and colour can be far off if the moments are false.", "The lowest plasmon is taken as the first energy at which ε₁ rises through zero with an ε₂ under 2, or under 5 if that zero is sharp.", "The remaining notes are on the crystal's structure and ground state.", "r²SCAN puts the magnetic metals Cr, Fe and Co too low in energy beside many of their compounds, so one that has been made can seem unstable, most of all where that element is among its competing phases.", "r²SCAN can give a metal moments that are too large, or that the real one lacks, and can choose the wrong order."], "caution": "The crystal's structure or ground state is in some doubt; see the notes after the results.", "structure": {"cell": {"a": 3.618, "c": 8.023}, "sites": [["Fe", "2a", 0, 0, 0], ["Fe", "4d", 0, 0.5, 0.25], ["Pt", "2b", 0, 0, 0.5]], "relaxed_in": "r²SCAN", "starting_structure": "a calculated one from the Open Quantum Materials Database"}, "values": {"unscreened_plasma_energy_of_free_electrons_eV": 6.29, "least_unscreened_plasma_energy_over_polarisations_eV": 6.19, "polarisation_of_plasmon_and_onset": "none, as they are those of the mean ε", "lowest_plasmon_eV": null, "interband_onset_eV": null, "reflectance_percent": {"450 nm": 58, "550 nm": 59, "633 nm": 63, "650 nm": 62}, "permittivity_at_633_nm": {"ε1": -7.6, "ε2": 25}, "dip_in_reflectance": {"wavelength_nm": 390, "reflectance_percent": 52}, "interband_ε2": {"0.5 eV": 62, "0.75 eV": 45, "1 eV": 29, "1.25 eV": 23, "1.5 eV": 21, "2 eV": 23, "3 eV": 13, "5 eV": 6.2}, "plasmonic_quality_−ε1/ε2_at_633_nm": 0.3, "colour_CIELAB": {"L*": 82, "a*": 2, "b*": 2, "C*": 3}, "sunlight_absorbed_by_an_opaque_piece_percent": 34, "daylight_through_a_10_nm_film_percent": 21, "width_of_hyperbolic_range_eV": 0.0, "absorption_of_a_small_sphere_in_water_um2_per_um3": {"400 to 700 nm": 15, "700 to 1350 nm": 5.1}, "mean_interband_ε2_from_800_to_2500_nm": 34}, "ground_state": {"method": "r²SCAN", "program": "dft", "energy_above_hull_meV_per_atom": 49, "magnetic_order": "ferromagnetic"}, "notes_on_the_results": {"notes": ["The free electrons' plasma energy is 6.29 eV (6.3 across c and 6.2 along c). The mean ε₁ first rises through zero at 7.79 eV, but with an ε₂ of 3.5 that is too damped to count as a plasmon. With such a loss a zero counts only if its width is under a fifth of its energy, and this one's width is 3.74 eV. The mean ε has no plasmon up to 24 eV.", "Up to 8 eV, the mean ε₂ of the transitions between bands has a local peak of 27 at 1.8 eV. It is already over 1 at 0.3 eV, the lowest energy that is looked at, so no onset is given.", "At 633 nm, depending on the polarisation, it reflects 65% across c and 59% along c, a contrast of 6 points.", "The absorption of a small sphere of it in water has no strong, clear peak between 0.5 and 5 eV, but rises to 79 μm² per μm³ by 5 eV. The sphere's plasmon needs ε₁ near −3.5 and a small ε₂.", "From 7.54 eV to 7.93 eV, ε₁ is negative for one polarisation and positive for another. But to count as hyperbolic it has to be larger in size than ε₂ in both, and no such range is 0.05 eV wide. Within that stretch it comes nearest at 7.70 eV, where ε is −0.34 + 3.7i across c and 0.31 + 3.1i along c.", "The remaining notes are on the crystal's structure and ground state.", "The crystal lies 49 meV per atom above another structure of this formula, one from Alexandria in space group Pm-3n."]}, "run_times": {"this_property": ["r²SCAN single point with independent-particle optics (4 atoms, 3,888 k-points, 972-point k-mesh for the optics, 77 bands, k·p interpolation between the k-points, spin-polarised): 74 s on 4 vCPUs (Intel Xeon)."]}}